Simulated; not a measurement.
{"formula": "MgCdS2", "space_group": "P3m1", "property": "lattice thermal conductivity", "of": {"temperature_K": 300}, "method": {"name": "the phonons' Boltzmann equation with three-phonon, four-phonon and isotope scattering, and wave-like tunnelling between branches, on forces from r²SCAN", "program": "The DFT code, phono3py 4.13 and FourPhonon 1.3, with our own scripts for the force constants", "known_error": "In our test of r²SCAN near 300 K on 44 crystals that are bonded in three dimensions, it lay typically 13% above single crystals' measured values and 50% above polycrystals', and one in ten was off by a factor of 2."}, "notes": ["Mg and Cd are ordered here on sites with like surroundings, over which a real sample may mix them at random. The conductivity is the ordered model's. Scattering by disorder is left out, so the disordered alloy's may be several times lower, above all where it mixes unlike masses.", "The conductivity is a mean over directions, for the perfect lattice as it is at 0 K, whether or not that survives to this temperature.", "The force constants were fitted to the forces in 150 randomly displaced supercells, with Born charges found by perturbation theory with r²SCAN.", "The strongest bonds set the cubic forces' share, which says little of a loosely held atom.", "The carriers' medians are weighted by the heat that each mode carries, and that of the free path needn't be the product of the other two. These medians follow whichever modes still carry the heat, so more scattering can raise them.", "Branches are counted from the lowest at each wavevector.", "The phonons' mesh has 3,971 wavevectors, and a listed mode's share of the heat is that of all its equivalent wavevectors together. The modes nearest Γ also stand for the longer waves that the mesh misses, so their shares, and those of the lowest frequencies, depend on the mesh. The four-phonon rates are sampled at random, so the lifetime and share of a mode that is scattered mostly that way can be far off.", "The grains' walls are taken to scatter every phonon. The values by axis within one grain include tunnelling.", "An element's sites are numbered in the order in which the structure lists them.", "Wavevectors q are in the reciprocal axes of the conventional cell.", "The remaining notes are on the crystal's structure and ground state.", "The gap in r²SCAN is typically 20 to 30% too narrow, by our tests."], "values": {"conductivity_W_per_m_K": 14, "conductivity_by_axis_W_per_m_K": {"a": 15, "b": 15, "c": 11}, "isotopically_pure_conductivity_W_per_m_K": 14, "conductivity_in_100_nm_grains_W_per_m_K": 7.0, "conductivity_by_axis_within_one_100_nm_grain_W_per_m_K": {"a": 8.6, "b": 8.6, "c": 4.0}, "frequency_below_which_heat_is_carried_in_100_nm_grains_cm-1": {"50%": 83, "90%": 155}, "percent_of_heat_by_the_lowest_three_branches_in_100_nm_grains": 52, "lattice_thermal_diffusivity_mm2_per_s": 8.8, "isochoric_heat_capacity_MJ_per_m3_K": 1.56, "heat_carriers": {"median_free_path_nm": 77, "median_speed_km_per_s": 2.2, "median_lifetime_ps": 39, "percent_of_heat_capacity_that_carries_half_the_heat": 2.0}, "frequency_below_which_heat_is_carried_cm-1": {"50%": 46, "90%": 137}, "percent_of_heat_by_frequency_cm-1": {"0 to 20": 19, "20 to 40": 24, "40 to 60": 17, "60 to 80": 8, "80 to 100": 7, "100 to 120": 7, "120 to 140": 8, "140 to 160": 4, "over 160": 5}, "percent_of_heat_by_branch": {"1": 22, "2": 27, "3": 22, "4": 15, "5": 11, "6": 2, "7 to 12": 2}, "modes_that_carry_the_most_heat": [{"branch": 3, "at": "q = (1/19, 0, 0)", "equivalent_wavevectors": 6, "frequency_cm-1": 24, "speed_km_per_s": 4.6, "lifetime_ps": 220, "percent_of_heat": 4.3}, {"branch": 2, "at": "q = (1/19, 0, 0)", "equivalent_wavevectors": 6, "frequency_cm-1": 11, "speed_km_per_s": 2.3, "lifetime_ps": 740, "percent_of_heat": 3.6}, {"branch": 2, "at": "q = (1/19, 0, 1/11)", "equivalent_wavevectors": 6, "frequency_cm-1": 17, "speed_km_per_s": 3.0, "lifetime_ps": 450, "percent_of_heat": 3.1}, {"branch": 2, "at": "q = (0, 1/19, 1/11)", "equivalent_wavevectors": 6, "frequency_cm-1": 16, "speed_km_per_s": 2.9, "lifetime_ps": 330, "percent_of_heat": 2.1}, {"branch": 1, "at": "q = (1/19, 0, 0)", "equivalent_wavevectors": 6, "frequency_cm-1": 11, "speed_km_per_s": 2.1, "lifetime_ps": 470, "percent_of_heat": 2.0}, {"branch": 1, "at": "q = (1/19, 0, 1/11)", "equivalent_wavevectors": 6, "frequency_cm-1": 15, "speed_km_per_s": 2.1, "lifetime_ps": 520, "percent_of_heat": 1.9}, {"branch": 2, "at": "q = (0, 0, 1/11)", "equivalent_wavevectors": 2, "frequency_cm-1": 10, "speed_km_per_s": 2.1, "lifetime_ps": 1200, "percent_of_heat": 1.6}, {"branch": 1, "at": "q = (0, 0, 1/11)", "equivalent_wavevectors": 2, "frequency_cm-1": 10, "speed_km_per_s": 2.1, "lifetime_ps": 1200, "percent_of_heat": 1.6}], "heat_capacity_weighted_anharmonic_linewidth_percent_of_frequency": 1.1, "cubic_forces_at_classical_thermal_displacements_percent_of_harmonic": 23, "four_phonon_percent_of_heat_carrying_phonons_scattering": 17, "tunnelling_percent_of_conductivity": 0}, "structure": {"cell": {"a": 4.093, "c": 6.627}, "sites": [["Mg", "1a", 0, 0, 0], ["Cd", "1b", "1/3", "2/3", 0.4938], ["S", "1a", 0, 0, 0.6296], ["S", "1b", "1/3", "2/3", 0.1094]], "relaxed_in": "r²SCAN", "starting_structure": "a calculated one from the Open Quantum Materials Database"}, "ground_state": {"method": "r²SCAN", "program": "dft", "energy_above_hull_meV_per_atom": 16, "magnetic_order": "none"}, "notes_on_the_results": {"notes": ["The conductivity would be 22% higher without four-phonon scattering, and 4% lower in the relaxation-time approximation.", "Our own correction for the longest sound waves, which phono3py's mesh samples poorly, gives 10% of the conductivity.", "By the fitted force constants, the lowest optical mode at Γ is 65 cm⁻¹, moving the atoms mostly perpendicular to c, with 43% of its kinetic energy on S (40% on S2), 32% on Mg and 25% on Cd; and the lowest mode of the waves that double the cell, at A, is 37 cm⁻¹, moving the atoms mostly perpendicular to c, with 81% of its kinetic energy on Cd and 19% on S (19% on S1). Under 40 cm⁻¹ the fit can be off by tens of cm⁻¹, and can hide a weak instability. A mode can be low because its atoms are heavy, so these shares needn't show which atom is held most loosely.", "A separate calculation of its harmonic spectrum, by frozen waves, found no imaginary mode at its own wavevectors."]}, "run_times": {"this_property": ["Drawing of randomly displaced supercells: 1 s on 4 vCPUs (Intel Xeon).", "r²SCAN single point, 24 runs: from 6 s (32 atoms, 12 k-points) to 28 s (32 atoms, 36 k-points) on 16 vCPUs, summing to 4.2 min.", "r²SCAN single point, 130 runs: from 5 s (16 atoms, 16 k-points) to 38 s (28 atoms, 12 k-points) on 4 vCPUs, summing to 36 min.", "r²SCAN DFPT permittivity and Born charges with their ground state (4 atoms, 196 k-points, further k-points of its own for the field's response): 16 s on 4 vCPUs (AMD EPYC).", "phono3py and FourPhonon, phonon Boltzmann transport with three-phonon scattering and randomly sampled four-phonon processes, after a fit of force constants to given forces (4 atoms, 3,971 three-phonon q-points): 5.1 min on 16 vCPUs (AMD EPYC).", "Together these used 4.9 vCPU-hours."]}}